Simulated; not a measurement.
{"formula": "HoOs2", "space_group": "P6_3/mmc", "property": "plasma frequency and Fermi velocity", "method": {"name": "r²SCAN", "program": "Our DFT code and BoltzTraP2 26.3.1", "known_error": "In our tests on 28 metals, its plasma frequencies missed the measured ones by 13% in the median and were mostly too high, most of all in the magnets Fe and FeSn, at 1.7 and 2.6 times the measured."}, "notes": ["BoltzTraP2 interpolated the bands from 105 irreducible k-points. The sums over the Fermi surface are at 300 K, without spin–orbit coupling. The plasma frequency is Drude's, unscreened. All electrons are taken to have one mean free path λ, which isn't calculated. Correlations that make electrons heavier are left out.", "The remaining notes are on the crystal's structure and ground state.", "Ho is calculated as trivalent, with its 4f electrons held in the core, so their moment and levels are left out. Its PAW file is pslibrary's, regenerated with an added f projector that was set by agreement with VASP.", "The ground state's values with spin–orbit coupling are our DFT code's without it, plus the changes that VASP finds in r²SCAN, since our DFT code can't add it with our PAW files that hold 4f electrons in the core."], "caution": "The crystal's structure or ground state is in some doubt; see the notes after the results.", "values": {"plasma_frequency_eV": 4.03, "rms_fermi_velocity_1e5_m_per_s": 3.25, "resistivity_times_mean_free_path_1e-16_ohm_m2": 10.5, "lowest_plasma_frequency_eV": 3.66, "highest_plasma_frequency_eV": 4.68, "resistivity_times_mean_free_path_along_best_axis_1e-16_ohm_m2": 7.75, "resistivity_times_mean_free_path_along_worst_axis_1e-16_ohm_m2": 12.8}, "structure": {"cell": {"a": 5.255, "c": 8.858}, "sites": [["Ho", "4f", "1/3", "2/3", 0.0656], ["Os", "2a", 0, 0, 0], ["Os", "6h", 0.8285, 0.657, 0.25]], "relaxed_in": "r²SCAN", "starting_structure": "a calculated one from the Materials Project"}, "ground_state": {"method": "r²SCAN", "program": "our DFT code", "energy_above_hull_meV_per_atom": 0, "magnetic_order_without_4f_moments": "none"}, "notes_on_the_results": {"notes": ["The plasma frequency is 3.66 eV in the ab plane and 4.68 along c, with a root mean square of 4.03. On their own k-mesh, these sums have 1.04 states per eV and atom at the Fermi level.", "The resistivity times λ is 12.8 × 10⁻¹⁶ Ω m² in the ab plane and 7.75 along c, with a harmonic mean of 10.5.", "The remaining notes are on the crystal's structure and ground state.", "Learned potentials relaxed some other structures of this formula and put them higher, and DFT didn't calculate them, so one may still be lower."]}, "run_times": {"this_property": ["Our DFT code, r²SCAN single point with band energies (12 atoms, 320 k-points, bands at 48 k-points): 25 s on 4 vCPUs (AMD EPYC).", "Our DFT code, r²SCAN single point with band energies, 2 runs (12 atoms, 320 k-points): 11 s (bands at 105 k-points) and 18 s (bands at 320 k-points) on 16 vCPUs (AMD EPYC).", "BoltzTraP2, band interpolation and Boltzmann transport, 2 runs (12 atoms, 15 bands): 3 s (48 irreducible k-points) and 5 s (105 irreducible k-points) on 4 vCPUs (AMD EPYC).", "Together these used 9.9 vCPU-minutes."]}}